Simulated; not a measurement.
{"film": "amorphous InGaZnO₄ (cooled at 3 K/ps)", "defect": "two H in an oxygen vacancy", "method": "Plane-wave PAW DFT in VASP 6.6.1, with the potentials In_d, Ga_d_GW, Zn, O and H, at 450 eV, in a periodic amorphous cell of about 72 metal atoms, made self-consistent at the one k-point (¼, ¼, ¼). Each run begins with a rough one in PBEsol, which in a charged cell gives a BRMIX warning, as it starts from neutral atoms. Every run is a single point at a structure that r²SCAN relaxed in our DFT code, in a cell that a learned potential had quenched. A defect's structure is a minimum from a search about one site. It needn't be the lowest there, nor its charge the stable one. The cell has one defect for about 100 O, and a uniform background cancels any charge. Its O are matched to the perfect film's by the least movement, which also names any vacant site, and a distance from the defect is from the nearest of that site and its H. r²SCAN and LAK are meta-GGAs, and HSE06 is a screened hybrid. A quadrupole coupling, as NMR sees it, is C_Q = eQV_zz/h, where V_zz is the largest principal value in size of the electric field gradient at the nucleus, with the atoms at rest and no spin. η is that tensor's asymmetry, from 0 to 1, and near 1 the sign of C_Q means little. Q is 2.85783 for ²H, −25.58 for ¹⁷O, 772 for ¹¹⁵In, 107 for ⁷¹Ga and 122 for ⁶⁷Zn, in mb (Pyykkö, Mol. Phys. 116, 1328, 2018), the last good to 8%. The cores are frozen, so their polarisation is left out. The atoms described are any H, any hydroxyl's O, the nearest metal to any H on metal and, where electrons are trapped, the nearby metal or pair of metals whose spheres gain most s electrons in r²SCAN. Beside an H, those must also match the metals that hold the electrons in our DFT code. If that leaves no O or no metal, the most changed one is added, which is that within 4 Å whose 1s level the defect moves most, up or down. In, Ga and Zn count as bonded to O within 2.65, 2.35 and 2.5 Å, and to H within 2.45, 2.2 and 2.25, and H to O within 1.3.", "film's_making": "The film is modelled by 8 cubic, periodic and stoichiometric cells of 168 atoms, with no surface and no hydrogen of their own. A learned potential cooled each from a melt, at 3 K/ps from 1,900 to 700 K, at no pressure. r²SCAN relaxed the cells to zero pressure, though a cube keeps a shear stress of about 1 GPa, and aged them: it put a vacancy (neutral, and +2) or a proton at each O, or a hydride beside each metal atom, relaxed, undid that and relaxed again, and kept any form that was over 0.04 eV lower with no O–O or metal–metal bond. A wider search can still find lower ones. A sputtered or ALD film isn't made so, and its structure may differ.", "known_errors": "Against PySCF's r²SCAN with all electrons in 11 small molecules, the gradients at In, Ga and Zn were on average 10 to 12% too small with the usual potentials, and 2 to 4% with semicore ones, which free the next s and p shells. With either they were about 4% too small at O, and 3% too large at H. In four cells of amorphous InGaZnO₄, semicore potentials raised In's by 10%, Ga's by 9% and Zn's by 4%. No value here is corrected for that. In five defects' cells with the usual potentials, a cutoff of 600 eV or four k-points moved an element's in r²SCAN by under 1% on average. No larger cell was tried, and no second code has repeated a film.", "lab_check": "Against seven measured couplings of Zn, Ga and O in crystalline oxides and hydroxides, r²SCAN's median miss was 20%, which misses our bar of 15%, LAK's 20% and HSE06's 18%. r²SCAN's were 20 to 26% too small at three Ga, 43% at the one Zn, and up to 17% too large at three O. With semicore potentials, which we tried afterwards, its median miss was 18%. We found none at In or H, or in a film.", "series": "Quadrupole couplings: pairs of H in oxygen vacancies in amorphous InGaZnO₄ (cooled at 3 K/ps)", "cell": {"name": "cell 8, site 93", "atoms_with_no_defect": "In24 Ga24 Zn24 O96", "side_Å": 12.8, "film's_density_g/cm³": 5.88}, "charge": "+2", "hydrogen_is": "one H on metal and a hydroxyl", "metals_about_the_vacant_site_in_the_perfect_film": "In2GaZn", "atoms_within_4_Å_of_the_defect_or_described_below,_by_their_numbers_in_this_cell,_xyz_in_Å": "the vacant site: -0.08 -0.12 -0.35; H 167: 0.00 0.00 0.00; H 168: -0.11 -3.60 -1.70; O 83: 0.31 -3.32 -2.54; Ga 41: 1.20 -0.74 0.89; Zn 61: -0.21 1.95 -0.14; O 159: -0.13 -4.32 0.32; In 15: -2.12 -0.66 0.47; O 122: -1.73 -1.56 -1.35; Ga 35: 2.05 -4.15 -2.75; In 5: -0.16 -1.08 -2.62; Zn 58: -0.52 -5.95 -0.76; O 158: -0.99 -5.84 -2.73; Ga 38: 1.63 -3.79 0.41; O 106: -1.73 0.80 2.05; O 144: 2.65 0.43 0.91; O 123: 1.90 -0.48 -2.42; O 163: 0.80 2.39 1.39; O 139: 0.64 -1.36 2.48; O 127: 2.56 -4.58 -1.01; O 161: 2.15 -2.05 0.06; In 21: -1.03 -4.49 -4.42; Zn 62: -3.14 -2.91 -1.77; O 107: -0.26 1.17 -3.21; O 153: 1.40 2.57 -1.14; O 82: -1.72 2.56 -0.98; Zn 51: 1.67 1.41 -2.69; O 101: -2.98 -4.09 -3.37; Ga 40: 2.67 2.20 0.28; O 87: -2.20 -2.03 2.00; Zn 65: -2.98 -5.83 -2.26; Zn 67: -0.80 2.51 2.58; O 125: 2.94 -2.86 -3.71; Zn 63: -1.38 -3.88 1.81; O 113: 2.27 -5.70 -3.72; In 1: -0.84 -0.44 3.64; O 155: 0.76 -3.85 -5.38; O 130: -0.10 -1.21 -4.65; O 114: -3.82 0.41 0.15; O 96: -3.71 -4.32 -0.49; Ga 45: -1.61 2.40 -2.87; O 74: -2.30 6.09 -0.49", "nuclei": [{"nucleus": "²H of atom 167", "is": "an H on metal", "neighbours_(and_how_many_O_each_metal_has)": "Ga at 1.67 Å (3 O), Zn at 1.97 Å (3 O), In at 2.27 Å (4 O); nearest O at 2.70 and 2.80 Å", "C_Q_MHz": {"r²SCAN": 0.05, "LAK": 0.052, "HSE06": 0.052}, "η": {"r²SCAN": 0.35, "LAK": 0.35, "HSE06": 0.36}}, {"nucleus": "²H of atom 168", "is": "a hydroxyl's H", "neighbours_(and_how_many_O_each_metal_has)": "nearest O at 0.976 and 2.15 Å; its O has Ga at 1.94 Å (4 O), In at 2.29 Å (5 O), In at 2.59 Å (6 O)", "C_Q_MHz": {"r²SCAN": 0.264, "LAK": 0.264, "HSE06": 0.266}, "η": {"r²SCAN": 0.06, "LAK": 0.06, "HSE06": 0.06}}, {"nucleus": "¹⁷O of atom 83", "is": "a hydroxyl's O", "neighbours_(and_how_many_O_each_metal_has)": "Ga at 1.94 Å (4 O), In at 2.29 Å (5 O), In at 2.59 Å (6 O); H at 0.976 Å", "from_the_defect_Å": 0.98, "in_the_perfect_film": "Ga at 1.85 Å (4 O), In at 2.17 Å (6 O), In at 2.21 Å (6 O)", "moved_from_there_Å": 0.39, "in_the_perfect_film_in_r²SCAN": {"C_Q_MHz": 5.71, "η": 0.23}, "C_Q_MHz": {"r²SCAN": -5.63, "LAK": -5.88, "HSE06": -5.67}, "η": {"r²SCAN": 0.88, "LAK": 0.79, "HSE06": 0.9}}, {"nucleus": "⁷¹Ga of atom 41", "is": "the nearest metal to an H on metal", "neighbours": "O at 1.80, 1.81 and 1.86 Å; H at 1.67 Å; nearest metal Zn at 3.05 Å", "from_the_defect_Å": 1.67, "in_the_perfect_film": "O at 1.78, 1.82, 1.85 and 1.89 Å; nearest metal Zn at 3.01 Å", "moved_from_there_Å": 0.09, "in_the_perfect_film_in_r²SCAN": {"C_Q_MHz": 16.2, "η": 0.83}, "C_Q_MHz": {"r²SCAN": 14.3, "LAK": 14.2, "HSE06": 15.2}, "η": {"r²SCAN": 0.94, "LAK": 0.94, "HSE06": 0.94}}], "other_atoms_within_4_Å": {"columns": "the atom (and its neighbours), its distance from the defect in Å, C_Q in MHz in the perfect film in r²SCAN, the same here in r²SCAN, LAK and HSE06, and η here in r²SCAN", "rows": ["Zn 61 (3 O and 1 H, was 4 O) 1.97 21.4 -38.1 -38.4 -39.9 0.73", "O 159 (GaZn2) 2.15 5.70 4.87 4.48 5.06 0.33", "In 15 (4 O and 1 H, was 5 O) 2.27 151 319 317 337 0.22", "O 122 (In2Zn) 2.41 5.16 6.34 5.83 6.65 0.41", "Ga 35 (4 O) 2.46 9.7 19.3 19.3 19.9 0.21", "In 5 (5 O, was 6 O) 2.47 -244 -257 -255 -273 0.61", "Zn 58 (4 O) 2.56 -12.4 9.4 9.6 9.6 0.60", "O 158 (InZn3) 2.61 -1.77 -2.10 -1.94 -2.21 0.28", "Ga 38 (4 O) 2.74 -15.5 14.8 14.8 15.4 0.86", "O 106 (In2Zn2) 2.80 -1.79 -1.94 -1.86 -1.99 0.63", "O 144 (InGa2Zn) 2.84 -2.03 -2.27 -2.17 -2.37 0.79", "O 123 (InGaZn) 2.88 5.49 5.29 5.03 5.46 0.93", "O 163 (InGaZn2) 2.88 2.34 1.84 1.69 1.97 0.29", "O 139 (In2Ga, was InGa) 2.91 -4.27 4.91 4.59 5.17 0.70", "O 127 (Ga2Zn) 2.92 5.28 5.36 5.00 5.54 0.63", "O 161 (InGa2) 2.97 4.45 4.68 4.42 4.85 0.12", "In 21 (6 O) 3.00 -130 243 241 258 0.78", "Zn 62 (4 O) 3.11 30.9 21.0 21.5 21.4 0.40", "O 107 (InGaZn2) 3.14 -4.30 -3.47 -3.30 -3.63 0.84", "O 153 (Ga2Zn2) 3.14 2.84 2.41 2.36 2.46 0.78", "O 82 (GaZn3) 3.20 2.43 2.80 2.59 2.91 0.54", "Zn 51 (4 O) 3.29 16.4 18.9 19.3 19.3 0.44", "O 101 (In2Zn2) 3.36 1.69 1.59 -1.42 1.79 0.90", "Ga 40 (5 O) 3.47 12.6 12.9 13.0 13.4 0.41", "O 87 (InGaZn, was In2GaZn) 3.60 3.89 4.23 3.95 4.39 0.35", "Zn 65 (5 O, was 4 O) 3.68 34.3 31.8 32.6 32.0 0.33", "Zn 67 (4 O) 3.69 -16.7 -19.6 -19.9 -20.6 0.45", "O 125 (Ga2Zn) 3.72 2.55 3.20 2.94 3.34 0.93", "Zn 63 (4 O) 3.74 -15.7 -11.4 -11.6 -11.9 0.44", "O 113 (In2Ga) 3.75 5.45 5.27 4.91 5.50 0.27", "In 1 (5 O, was 6 O) 3.77 365 308 305 323 0.03", "O 155 (In2Zn, was In3Zn) 3.78 1.81 5.04 4.70 5.28 0.28", "O 130 (In2Zn2) 3.80 -2.55 -2.99 -2.79 -3.23 0.33", "O 114 (InGaZn) 3.81 2.99 -3.19 -2.93 -3.44 0.85", "O 96 (InGaZn2, was InGaZn) 3.87 4.06 4.11 3.83 4.33 0.91", "Ga 45 (4 O) 3.87 -18.9 -17.7 -17.8 -18.5 0.28", "O 74 (GaZn3) 3.99 1.92 2.30 2.15 2.45 0.51"]}, "run_times": ["r²SCAN ground state, with core levels and field gradients, in VASP, 2 runs (168 to 169 atoms): 651 to 799 s each on 16 vCPUs (AMD EPYC, Intel Xeon).", "LAK ground state, with core levels and field gradients, in VASP (169 atoms): 749 s on 16 vCPUs (Intel Xeon).", "HSE06 ground state, with core levels and field gradients, in VASP (169 atoms): 4,363 s on 16 vCPUs (Intel Xeon)."]}